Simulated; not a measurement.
{"formula": "Sb2TeSe2", "space_group": "R3m", "property": "core-level binding energy in X-ray photoemission", "of": {"line": "Sb 3d5/2"}, "method": {"name": "HSE06 without the valence electrons' spin–orbit coupling, with a core electron taken out of one atom in a supercell of 45 atoms, and the valence electrons relaxed (ΔSCF)", "program": "dft", "known_error": "In our tests without moments, this calculation in HSE06 put 15 measured lines of elements past Ti too low by 0.4 to 2.8 eV, so only differences between one element's crystals should be set against measurements."}, "notes": ["The hole leaves the supercell charged. The DFT code adds 0.08 eV for its periodic images, with the electrons' permittivity of 16.6 to 30.3 that it gives in r²SCAN.", "Counted from the valence band's top, an energy tells as much of that top as of the atom's charge, and a spectrum that is counted from the Fermi level would lie higher.", "If the valence band's top is mainly of the p states of Te, spin–orbit coupling would raise it, and the energy with it, by tenths of an eV.", "The sites of Sb are numbered as the structure lists them, and a value without a site is the mean over its atoms.", "The energies are the calculation's own, with no measured line to set their scale. In the supercell, the DFT code's search for a lower state of the electrons was off. Satellites, vibrations and surfaces are left out.", "The remaining notes are on the crystal's structure and ground state.", "The ground state's two gaps alone don't show whether spin–orbit coupling has inverted the bands.", "Without spin–orbit coupling, a narrow gap in r²SCAN+rVV10 of a compound of Sb, Te, Hg or Tl can be too wide as well as too narrow.", "With spin–orbit coupling a gap in r²SCAN+rVV10 is usually too narrow, unless the bands are inverted, so it needn't be nearer the real one than the gap without."], "caution": "The crystal's structure or ground state is in some doubt; see the notes after the results.", "values": {"binding_energy_from_the_valence_band_top_eV": 526.09, "binding_energy_from_the_valence_band_top_by_site_eV": {"Sb1": 525.99, "Sb2": 526.19}, "counted_from": "the valence band's top"}, "structure": {"cell": {"a": 4.116, "c": 29.679}, "sites": [["Sb", "3a", 0, 0, 0], ["Sb", "3a", 0, 0, 0.2097], ["Te", "3a", 0, 0, 0.3928], ["Se", "3a", 0, 0, 0.6041], ["Se", "3a", 0, 0, 0.8258]], "relaxed_in": "r²SCAN+rVV10", "starting_structure": "a calculated one from the Materials Project"}, "ground_state": {"method": "r²SCAN+rVV10", "program": "dft", "energy_above_hull_meV_per_atom": 9, "magnetic_order": "none"}, "notes_on_the_results": {"notes": ["The same calculation in plain r²SCAN gives a mean of 528.61 eV. Part of that difference is the core's own, and alike in all of the element's crystals.", "The remaining notes are on the crystal's structure and ground state.", "Learned potentials relaxed some other structures of this formula and put them higher, and DFT didn't calculate them, so one may still be lower."]}, "run_times": {"this_property": ["HSE06 single point (5 atoms, 54 k-points): 25 s on 16 vCPUs (Intel Xeon).", "r²SCAN DFPT permittivity and Born charges with their ground state (5 atoms, 338 k-points, 3,267-point k-mesh for the density and further k-points of its own for the field's response): 82 s on 16 vCPUs (AMD EPYC).", "pydefect, image-charge correction: 1 s on 4 vCPUs (Intel Xeon).", "HSE06 ΔSCF core-level binding energy from a ground state and a spin-polarised core-hole run, 2 runs (45 atoms, 6 k-points): 35 to 37 min each on 32 vCPUs (Intel Xeon).", "r²SCAN+rVV10 single point (5 atoms, 54 k-points): 4 s on 4 vCPUs (AMD EPYC).", "r²SCAN single point (5 atoms, 54 k-points): 12 s on 4 vCPUs (AMD EPYC).", "r²SCAN ΔSCF core-level binding energy from a ground state and a spin-polarised core-hole run, 2 runs (45 atoms, 6 k-points): 84 s to 3.0 min each on 16 vCPUs (AMD EPYC).", "Together these used 40 vCPU-hours."]}}